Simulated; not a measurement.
{"formula": "Mg2MnIrO6", "space_group": "R3", "property": "Bader charges", "method": {"name": "r²SCAN+U (U = 1.7 eV on Mn), with Bader's analysis of the density", "program": "our DFT code", "known_error": "In our tests on over 100 crystals, our DFT code's and VASP's mean charges of an element differed by 0.01 e in the median, and by about 0.3 e at most, in perchlorates, where our DFT code's match a calculation with all the electrons."}, "notes": ["A Bader charge is not an oxidation state: in a salt it's usually smaller, and in an alloy it also counts how the atoms share the space.", "Our own script averages the atoms' charges, and gives any maximum of the density on a bond between two like atoms of a non-metal or metalloid to those atoms.", "Electrons between the atoms, as in an electride, count as an atom's unless the density has a maximum there.", "The values leave out spin–orbit coupling.", "The remaining notes are on the crystal's structure and ground state.", "The magnetic orders were compared without spin–orbit coupling, which is strong on Ir, and can change which is lowest.", "r²SCAN+U can choose the wrong magnetic order, or give one to a crystal that really has none."], "caution": "The crystal's structure or ground state is in some doubt; see the notes after the results.", "values": {"mean_charges_e": {"Mg": 1.76, "Mn": 1.9, "Ir": 1.91, "O": -1.22}, "mean_basin_volumes_Å3": {"Mg": 4.6, "Mn": 7.4, "Ir": 11.7, "O": 12.1}}, "structure": {"cell": {"a": 5.074, "c": 13.585}, "sites": [["Mg", "3a", 0, 0, 0], ["Mg", "3a", 0, 0, 0.4983], ["Mn", "3a", 0, 0, 0.206], ["Ir", "3a", 0, 0, 0.7029], ["O", "9b", 0.0422, 0.3539, 0.7757], ["O", "9b", 0.0403, 0.6878, 0.2749]], "relaxed_in": "r²SCAN+U (U = 1.7 eV on Mn)", "starting_structure": "a calculated one from the Alexandria database"}, "ground_state": {"method": "r²SCAN+U", "program": "our DFT code", "energy_above_hull_meV_per_atom": 96, "magnetic_order": "ferrimagnetic"}, "notes_on_the_results": {"notes": ["The remaining notes are on the crystal's structure and ground state.", "The crystal comes out as a metal with its U, which suits insulators: a U favours moments, and an order of charges or orbitals that would open a gap can be missed."]}, "run_times": {"this_property": ["Our DFT code, r²SCAN+U single point with Bader charges (10 atoms, 1,024 k-points, spin-polarised): 53 s on 16 vCPUs (AMD EPYC)."]}}